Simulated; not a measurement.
{"formula": "AlNb(PO4)2(SO4)", "space_group": "Cc", "property": "refractive index and optical absorption", "method": {"name": "r²SCAN by independent particles, moved to HSE06's gap, without excitons, local fields, phonons or spin–orbit coupling", "program": "dft", "known_error": "In our tests on 54 crystals with direct gaps over 1.2 eV, it missed the refractive index measured below the gap by 3% on average, while Abbe numbers were about a quarter too high, and absorption near the edge was often only half the measured."}, "notes": ["The onsets share the error of HSE06's gap. In our tests on 35 oxides of early transition metals to which it gave over 4 eV, HSE06's gap was always wider than the measured one, mostly an edge of absorption, by 1.0 eV on average.", "Coordinates of k are in the reciprocal axes of the conventional cell.", "The remaining notes are on the crystal's structure and ground state.", "In a wide-gap oxide of Ti, V, Nb, Ta, Mo or W, the gap in r²SCAN is typically 0 to 15% below the measured edge of absorption, by our tests."], "structure": {"cell": {"a": 14.722, "b": 8.479, "c": 8.765, "beta": 124.47}, "sites": [["Al", "4a", -0.0026, 0.2478, -0.002], ["Nb", "4a", 0.2176, 0.2592, 0.6487], ["P", "4a", 0.0933, 0.4697, 0.8117], ["P", "4a", 0.4683, 0.4089, 0.8061], ["S", "4a", 0.2544, 0.1172, 0.3186], ["O", "4a", 0.03, 0.3687, 0.8588], ["O", "4a", 0.0249, 0.424, 0.1487], ["O", "4a", 0.0722, 0.1715, 0.4751], ["O", "4a", 0.1521, 0.1809, 0.1623], ["O", "4a", 0.1691, 0.3624, 0.7813], ["O", "4a", 0.1816, 0.4327, 0.4846], ["O", "4a", 0.2637, 0.1347, 0.4945], ["O", "4a", 0.2588, 0.0573, 0.7973], ["O", "4a", 0.3463, 0.1906, 0.3277], ["O", "4a", 0.3689, 0.3286, 0.7967], ["O", "4a", 0.4701, 0.4187, 0.3423], ["O", "4a", 0.4607, 0.3735, 0.6314]], "relaxed_in": "r²SCAN", "starting_structure": "a calculated one from the Materials Project"}, "values": {"refractive_index_at_long_wavelengths": 1.72, "electronic_permittivity": 2.95, "refractive_index_at_589_nm": 1.75, "refractive_index_at_589_nm_by_polarisation": {"at 4° from c": 1.73, "along b": 1.75, "nearly perpendicular to the bc plane": 1.78}, "birefringence_at_long_wavelengths": 0.049, "birefringence_at_589_nm": 0.058, "abbe_number": 28, "onset_of_direct_absorption_at_1_per_μm_eV": 4.52, "onset_above_band_gap_eV": 0.16, "onset_of_direct_absorption_at_10_per_μm_eV": 4.76, "direct_absorption_at_589_nm_per_μm": 0, "efficiency_of_an_ideal_solar_cell_0.5_μm_thick_by_direct_absorption_percent": 0.0}, "ground_state": {"method": "r²SCAN", "program": "dft", "energy_above_hull_meV_per_atom": 20, "magnetic_order": "none"}, "notes_on_the_results": {"notes": ["Every transition is moved up by 1.10 eV, which makes the least direct gap 4.37 eV, as in HSE06. That is also its band gap, to within 0.02 eV.", "The transition across r²SCAN's least direct gap, at the zone-boundary point k = (1, 0, 0), is weak: its Kane energy 2|p|²/m is 0.06 eV, as a mean over polarisations. The first transition at that point whose mean Kane energy is 1 eV or more lies 1.32 eV higher.", "Some polarisation reaches 1 per μm at 4.37 eV, and at 4.63 eV all of them do, a spread of 0.26 eV. The first polarisation lies at 15° from c and the last at 57° from a, 83° apart.", "Up to 11 eV, the mean ε₂, smoothed by 0.1 eV, has peaks of 3.3 at 5.4 eV and 1.3 at 6.9 eV."]}, "run_times": {"this_property": ["HSE06 single point with band energies (34 atoms, 16 k-points, bands at 3 k-points): 37 s on 16 vCPUs (AMD EPYC).", "r²SCAN single point with independent-particle optics (34 atoms, 48 k-points, 212 bands, k·p interpolation between the k-points): 61 s on 16 vCPUs (AMD EPYC).", "r²SCAN single point with independent-particle optics (34 atoms, 48 k-points, 1 k-point for the optics, 63 empty bands): 29 s on 16 vCPUs (AMD EPYC).", "Together these used 34 vCPU-minutes."]}}